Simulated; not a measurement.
{"formula": "Ag2InF5", "space_group": "Cmcm", "property": "band gap under pressure", "method": {"name": "r²SCAN, from cells of slightly less and more volume with the shape and atoms relaxed, at 0 K", "program": "dft", "known_error": "In our tests of r²SCAN on nine mostly stiff crystals without moments, the gap's dE/d ln V was on average 1.0 eV from the measured one and its dE/dP 7 meV per GPa, though a soft crystal's error per GPa can be many times that."}, "notes": ["The remaining notes are on the crystal's structure and ground state.", "r²SCAN puts Cu's and Ag's filled d levels too high, so such a compound's gap is typically 1 to 2 eV too narrow, and can close."], "caution": "Some of these results are doubtful; see the notes after them.", "structure": {"cell": {"a": 4.228, "b": 12.565, "c": 10.418}, "sites": [["Ag", "8f", 0, 0.1264, 0.1054], ["In", "4c", 0, 0.827, 0.25], ["F", "4c", 0, 0.3081, 0.25], ["F", "8f", 0, 0.058, 0.6122], ["F", "8f", 0, 0.2901, 0.6091]], "relaxed_in": "r²SCAN", "starting_structure": "a calculated one from the Alexandria database"}, "values": {"gap_slope_with_pressure_meV_per_GPa": -83.9, "gap_slope_with_log_volume_eV": 3.69, "least_direct_gap_slope_with_log_volume_eV": 2.64, "hydrostatic_bulk_modulus_GPa": 44.0}, "ground_state": {"method": "r²SCAN", "program": "dft", "energy_above_hull_meV_per_atom": 59, "band_gap_eV": 1.57, "magnetic_order": "none"}, "notes_on_the_results": {"notes": ["With 2% less and more volume (steps of 0.02 in ln V), and the shape and atoms relaxed, the pressure changes by +0.95 and −0.81 GPa, which is a bulk modulus of 44.0 GPa. Each 1% of volume changes a by 0.21%, b by 0.11% and c by 0.68%.", "The r²SCAN gap changes by −72 meV when squeezed and by +75 meV when stretched, so dE/d ln V is 3.69 eV and dE/dP is −83.9 meV per GPa.", "The least direct gap changes by −54 meV when squeezed and by +51 meV when stretched, so its dE/d ln V is 2.64 eV and its dE/dP is −60.0 meV per GPa.", "Its elastic constants didn't settle whether the structure is mechanically stable, and these results are for it with its symmetry kept.", "The remaining notes are on the crystal's structure and ground state.", "The crystal lies 59 meV per atom above another structure of this formula, one from Alexandria in space group Pnma."]}, "run_times": {"this_property": ["r²SCAN relaxation in a fixed cell, 8 runs (16 atoms, 162 k-points): from 11 s (2 steps) to 20 s (5 steps) on 16 vCPUs (AMD EPYC), summing to 2.2 min.", "r²SCAN single point with band energies, 3 runs (16 atoms, 48 k-points, bands at 32 k-points): 16 to 18 s each on 4 vCPUs (AMD EPYC), summing to 51 s.", "Together these used 39 vCPU-minutes."]}}